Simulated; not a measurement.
{"formula": "K3Sb7O9S3", "space_group": "P6_3", "property": "Bader charges", "method": {"name": "r²SCAN, with Bader's analysis of the density", "program": "our DFT code", "known_error": "In our tests on over 100 crystals, our DFT code's and VASP's mean charges of an element differed by 0.01 e in the median, and by about 0.3 e at most, in perchlorates, where our DFT code's match a calculation with all the electrons."}, "notes": ["Sites are numbered by element in the order of the structure's list, and are given only where an element's atoms differ by 0.05 e or more.", "A Bader charge is not an oxidation state: in a salt it's usually smaller, and in an alloy it also counts how the atoms share the space.", "Our own script averages the atoms' charges, and gives any maximum of the density on a bond between two like atoms of a non-metal or metalloid to those atoms.", "The values leave out spin–orbit coupling.", "The remaining notes are on the crystal's structure and ground state.", "The gap in r²SCAN is typically 20 to 30% too narrow, by our tests."], "values": {"mean_charges_e": {"K": 0.86, "Sb": 1.75, "O": -1.3, "S": -1.04}, "charges_of_unlike_sites_e": {"Sb1": 1.09, "Sb2": 1.86, "Sb3": 1.87}, "mean_basin_volumes_Å3": {"K": 19.5, "Sb": 22.1, "O": 16.0, "S": 31.4}}, "structure": {"cell": {"a": 14.455, "c": 5.636}, "sites": [["K", "6c", 0.1046, 0.2934, 0], ["Sb", "2b", "1/3", "2/3", 0.8864], ["Sb", "6c", 0.0184, 0.4012, 0.5047], ["Sb", "6c", 0.1625, 0.7182, 0.4957], ["O", "6c", 0.0604, 0.7048, 0.7516], ["O", "6c", 0.0622, 0.7113, 0.2496], ["O", "6c", 0.1249, 0.35, 0.512], ["S", "6c", 0.1659, 0.5343, 0.0634]], "relaxed_in": "r²SCAN", "starting_structure": "a calculated one from the Materials Project"}, "ground_state": {"method": "r²SCAN", "program": "our DFT code", "energy_above_hull_meV_per_atom": 3, "magnetic_order": "none"}, "notes_on_the_results": {"notes": ["The basins leave out 11% of the cell, where the density is under 0.001 electrons per bohr³."]}, "run_times": {"this_property": ["Our DFT code, r²SCAN single point with Bader charges (44 atoms, 63 k-points): 44 s on 16 vCPUs (AMD EPYC)."]}}